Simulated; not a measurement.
{"fragment": "SiHF3", "formula": "SiHF3", "face": "Pt(111)", "about": "Part of a network of reactions for the thermal atomic layer deposition of Pt on itself. The slab was cut from the crystal at rev-vdW-DF2's lattice (a = 3.954 Å), and is 6.8 Å thick, with its lowest 50% of atoms held. In rev-vdW-DF2's tests of this slab with Cl, CO and an adatom, a finer k-mesh than the energies' moved an energy of adsorption by up to 0.02 eV (1.5%), a wider cell (where the site was the same) by 0.03 eV (1.7%), and more held layers by 0.04 eV (2.7%), where the percentages are of those energies' mean size.", "method": "Plane-wave PAW DFT. rev-vdW-DF2 made the structures and vibrations, from starts that learned potentials proposed, and r²SCAN+rVV10, optB88-vdW and RPBE are single points on those structures. optB88-vdW is close kin to rev-vdW-DF2, so their agreement shows little, and RPBE has no dispersion, so it binds large fragments too weakly. A star marks what is adsorbed. Each fragment is alone in its cell on a clean face, where a film that grows is crowded and rough. Energies are electronic, with no zero-point energy unless they say so. The slab is Pt76, with its lowest 38 atoms held, in a cell of 1.29 nm² by 25 Å, with a dipole correction. Its k-mesh is 2×2 shifted for structures and 3×3 shifted for energies, which are extrapolated from a Gaussian smearing of 0.2 eV. Each energy had a search for lower electronic states. rev-vdW-DF2's also tested for a magnet, and the other methods have spin only where it found one. Free molecules and solids were relaxed in rev-vdW-DF2 too, in cells and meshes of their own, and each method has one cutoff for them and the slab. Atoms count as bonded within 1.22 times the sum of their covalent radii plus 0.1 Å, and hollows of different stacking aren't told apart. Wavenumbers are with the slab held still, so by the reduced mass the stretch of a bond to one of its atoms is too low, by up to about half where that atom is much the lighter.", "search": "The learned potential PET-MAD relaxed 112 starts, which were made by bringing the free molecule down onto the face, so a form that lies behind a barrier isn't among them. It then tried 64 changes to the lowest. Another learned potential relaxed 144 more starts. DFT relaxed 5 of the proposed structures.", "known_errors": ["Against 9 binding energies of H, O and small molecules on Ru, Rh and Ir, derived from measurements, the mean absolute error was 0.33 eV (29% of the mean size) in rev-vdW-DF2, 0.49 (43%) in r²SCAN+rVV10, 0.33 (29%) in optB88-vdW and 0.29 (25%) in RPBE. In rev-vdW-DF2, all of them were too strong. RPBE's error is mostly that of NH₃ and two alkanes, which it binds too weakly or not at all. In rev-vdW-DF2, 7 differences between them of over 0.2 eV (0.61 on average) were 25% off, and 100% had the right sign. So rev-vdW-DF2 missed our pass mark (0.2 eV and 25%, with differences under 50% off and 85% right in sign). Trends between faces are barely tested. No measured case had a halogen, a precursor or a large ligand, or was on Mo or a compound.", "A random 75 early fragments were searched again, about three times as hard and from another seed. In rev-vdW-DF2 that found a state over 0.1 eV lower (3% of a mean formation energy) in 6 of them, by at most 0.8 eV. The larger ones among them had had about 50 to 65 starts on PET-MAD, where later ones have 112."], "first_starts_that_became_something_else_on_PET-MAD": {"SiF3* + H*": 66}, "adsorption_energy_eV": {"reaction": "SiHF3(g) → SiHF3*", "rev-vdW-DF2": -0.22, "r²SCAN+rVV10": -0.34, "optB88-vdW": -0.3, "RPBE": 0.14, "range": "0.48 eV, 192% of their mean size (0.12 eV without RPBE)", "signs": "differ, but only by RPBE's"}, "formation_energy_eV": {"reaction": "3 HF(g) + SiH4(g) → SiHF3* + 3 H2(g)", "rev-vdW-DF2": -4.13, "r²SCAN+rVV10": -4.49, "optB88-vdW": -4.37, "RPBE": -3.38, "range": "1.11 eV, 27% of their mean size (0.36 eV without RPBE)", "signs": "agree"}, "desorption": {"about": "Whole, by detailed balance with an ideal gas, assuming that every collision sticks with no barrier, on 15 sites a nm². It may react sooner. The adsorbate's atoms vibrate harmonically on a rigid slab, with imaginary modes and those under 50 cm⁻¹ raised to that, which understates the entropy of what is loosely bound.", "°C": [200, 300, 400], "rev-vdW-DF2_zero_point_change_on_adsorbing_eV": 0.02, "free_energy_of_adsorption_at_10_Pa_eV": {"rev-vdW-DF2": [0.88, 1.09, 1.3], "r²SCAN+rVV10": [0.76, 0.97, 1.18], "optB88-vdW": [0.79, 1.0, 1.21]}, "log10_rate_constant_per_s": {"rev-vdW-DF2": [13.3, 13.5, 13.6], "r²SCAN+rVV10": [12.0, 12.4, 12.7], "optB88-vdW": [12.4, 12.7, 13.0], "range": [1.3, 1.1, 0.9]}, "unbound_at_this_structure_or_too_weakly_bound_for_a_rate_in": ["RPBE"]}, "in_rev-vdW-DF2": {"bonded": "no bond to the slab", "bonds_to_the_slab_Å": "none, and the nearest contact is 3.29 Å", "own_bonds_Å": {"F1–Si2": 1.59, "Si2–H3": 1.47, "Si2–F4": 1.59, "Si2–F5": 1.59}, "bader_charge_e": -0.03, "bader_charges_e": {"F1": -0.85, "Si2": 3.15, "H3": -0.64, "F4": -0.85, "F5": -0.85}, "work_function_eV": {"clean": 5.95, "with_it": 5.49}, "largest_move_of_a_slab_atom_Å": 0.01, "wavenumbers_cm-1": "10 13 16 44 45 49 283 284 391 803 807 810 941 942 2294", "structure_Å": "F1 0.00 0.00 3.29; Si2 0.61 1.36 3.84; H3 0.62 1.35 5.31; F4 2.09 1.50 3.28; F5 -0.26 2.56 3.29"}, "doubts": ["Some of these results are doubtful; see the notes after them."], "notes_on_the_results": {"doubts": ["In DFT 2 of its 5 starts didn't stay whole, and the lowest of those became SiF3* + H*, so this minimum may be a high and short-lived one, whose energy is no guide to how strongly the face binds it."]}, "run_times": ["a search for a fragment's poses with the learned potential PET-MAD (81 atoms): 655 s on 16 vCPUs (Intel Xeon).", "relaxations with a learned potential, and not DFT (81 atoms): 16 s on one shared H100.", "rev-vdW-DF2 relaxation of a slab, 6 runs (76 to 81 atoms): 85 to 1,563 s each on 16 vCPUs (AMD EPYC, Intel Xeon).", "rev-vdW-DF2 single point on a slab, with a search for lower electronic states, 3 runs (76 to 81 atoms): 26 to 2,423 s each on 16 vCPUs (AMD EPYC, Intel Xeon).", "r²SCAN+rVV10 single point on a slab, with a search for lower electronic states, 2 runs (76 to 81 atoms): 201 to 645 s each on 16 vCPUs (AMD EPYC, Intel Xeon).", "optB88-vdW single point on a slab, with a search for lower electronic states, 2 runs (76 to 81 atoms): 81 to 106 s each on 16 vCPUs (AMD EPYC).", "RPBE single point on a slab, with a search for lower electronic states, 2 runs (76 to 81 atoms): 76 to 88 s each on 16 vCPUs (AMD EPYC, Intel Xeon).", "rev-vdW-DF2 force constants of an adsorbate by finite differences in the DFT code (81 atoms): 1,289 s on 16 vCPUs (Intel Xeon)."]}